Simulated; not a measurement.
{"formula": "Ag4AlF7", "space_group": "C2/m", "property": "relaxed structure and formation energy", "method": {"name": "r²SCAN", "program": "dft", "known_error": "On oxides and halides in our tests, it missed measured formation enthalpies by 0.07 eV per atom and volumes by 1% on average. Its competing phases and elements may have used any of our builds. Put on one zero, their energies agreed within 0.13 meV per atom in nine of ten, but about one magnetic run in fifty ended in another state."}, "notes": ["DFT took every step of the relaxation. No distortion of lower symmetry was looked for, except any that an order of spins or orbitals brings, so the crystal may be unstable against one.", "The hull is built from a list of measured and predicted phases of these elements, in the same method. Most of those were relaxed by a learned potential and then loosely by DFT, which in a few left the potential's cell as it was.", "In our tests the cohesive energies of 22 transition metals missed by 0.4 eV per atom on average, and a compound carries its elements' errors in proportion.", "A label such as Ag1 counts that element's sites, in the structure's order.", "The formation energy is relative to fcc Ag, fcc Al and F₂ molecules.", "Our list of phases has no other structure of this formula, so none was compared.", "r²SCAN puts Cu's and Ag's filled d levels too high, so such a compound's gap is typically 1 to 2 eV too narrow, and can close."], "caution": "Some of these results are doubtful; see the notes after them.", "values": {"formation_energy_eV_per_atom": -2.036, "energy_above_hull_meV_per_atom": 47, "cohesive_energy_eV_per_atom": 3.8, "band_gap_eV": 1.1, "gap_is_direct": true, "least_direct_gap_eV": 1.1, "density_g_per_cm3": 5.87, "volume_Å3_per_atom": 13.93, "magnetic_order": "none", "dimensions_of_bonding": 3, "is_polar": false, "nearest_neighbours_Å": {"Al–F": 1.77, "Ag–F": 2.29}, "neighbours": {"Ag1": "5 F (2 at 2.29, 1 at 2.53 and 2 at 2.62 Å) and 1 Ag at 2.98 Å [1 more F at 3.03 Å]", "Ag2": "5 F (1 at 2.30, 2 at 2.38 and 2 at 2.49 Å) and 2 Ag at 2.92 and 2.98 Å [distorted AgF₅ square pyramid; 1 more F at 2.97 Å]", "Al": "6 F (2 at 1.77, 2 at 1.79 and 2 at 1.88 Å) [AlF₆ octahedron]", "F1": "2 Al at 1.88 Å (180° apart)", "F2": "1 Al at 1.77 Å and 2 Ag at 2.38 Å", "F3": "1 Al at 1.79 Å and 4 Ag (2 at 2.49 and 2 at 2.62 Å)", "F4": "4 Ag (2 at 2.29, 1 at 2.30 and 1 at 2.53 Å)"}, "shortest_distances_of_other_pairs_Å": {"Ag–Al": 3.51, "Al–Al": 3.75}, "lowest_mixture_of_other_formulas": [{"formula": "Ag2AlF5", "space_group": "Immm", "share_of_atoms": 0.667, "formation_energy_eV_per_atom": -2.545, "structure_is_from": "Alexandria"}, {"formula": "AgF", "space_group": "P6_3/mmc", "share_of_atoms": 0.333, "formation_energy_eV_per_atom": -1.159, "structure_is_from": "our own calculations"}], "energy_above_that_mixture_meV_per_atom": 47}, "structure": {"cell": {"a": 16.901, "b": 3.755, "c": 5.454, "beta": 104.97}, "sites": [["Ag", "4i", 0.3061, 0, 0.817], ["Ag", "4i", 0.4108, 0, 0.4538], ["Al", "2a", 0, 0, 0], ["F", "2b", 0, 0.5, 0], ["F", "4i", 0.0581, 0, 0.7716], ["F", "4i", 0.0933, 0, 0.2485], ["F", "4i", 0.274, 0, 0.2447]], "relaxed_in": "r²SCAN", "before_relaxation": {"source": "a calculated one from the Alexandria database", "space_group": "C2/m", "cell": {"a": 17.323, "b": 3.777, "c": 5.639, "beta": 102.7}, "sites": [["Ag", "4i", 0.3022, 0, 0.8111], ["Ag", "4i", 0.41, 0, 0.4623], ["Al", "2a", 0, 0, 0], ["F", "2b", 0, 0.5, 0], ["F", "4i", 0.0543, 0, 0.762], ["F", "4i", 0.0931, 0, 0.2281], ["F", "4i", 0.2779, 0, 0.2447]]}}, "notes_on_the_results": {"notes": ["In a separate calculation of its elastic constants at 0 K, a strain lowered the structure's energy, so it came out mechanically unstable. These values are for it undistorted.", "Through its 5 F, Ag1 shares edges with 5 Ag, and corners with 5 Ag (Ag–F–Ag 92 to 139°) and 2 Al. Through its 5 F, Ag2 shares edges with 3 Ag, and corners with 5 Ag (Ag–F–Ag 92 to 139°) and 4 Al. Through its 6 F, Al shares corners with 12 Ag and 2 Al (Al–F–Al 180°).", "Started from a learned potential's guess instead, DFT relaxes the crystal into another form, which isn't clearly lower.", "The AgF in the mixture lies 20 meV per atom below a measured form, which is in space group Fm-3m (COD 9008598).", "No lower state came from starting with parallel or opposed spins.", "The band gap is direct, at Γ."]}, "run_times": {"relaxation_and_ground_state": ["The learned potential PET-MAD, first guess at the structure, which DFT may not use (12 atoms): 12 s on 4 vCPUs (Intel Xeon).", "r²SCAN single point, 8 runs (12 atoms): from 3 s (36 k-points, light settings) to 30 s (36 k-points, spin-polarised, light settings) on 4 vCPUs, summing to 1.8 min.", "r²SCAN relaxation, 3 runs (12 atoms): from 7 s (64 k-points, 4 steps) to 19 s (36 k-points, 7 steps) on 4 vCPUs, summing to 39 s.", "r²SCAN single point with band energies, 2 runs (12 atoms, 64 k-points): 6 s (bands at 5 k-points) and 19 s (bands at 114 k-points) on 4 vCPUs.", "Together these used 12 vCPU-minutes."]}}